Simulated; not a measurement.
{"formula": "La3AsTe2", "space_group": "P-3m1", "property": "band gap", "method": {"name": "HSE06, without phonons or spin–orbit coupling, but for the values that name the coupling", "program": "dft", "known_error": "In our tests HSE06 closed several narrow gaps, of up to 0.3 eV, and an optical one of 0.75 eV. A zero can also be false where the real crystal has a lower symmetry."}, "notes": ["The calculation keeps the crystal's symmetry, so it could miss a gap that needs orbitals or charges to order, or atoms to pair."], "caution": "The crystal's structure or ground state is in some doubt; see the notes after the results.", "structure": {"cell": {"a": 4.469, "c": 11.175}, "sites": [["La", "1a", 0, 0, 0], ["La", "2d", "1/3", "2/3", 0.3535], ["As", "1b", 0, 0, 0.5], ["Te", "2d", "1/3", "2/3", 0.8271]], "relaxed_in": "r²SCAN+rVV10", "starting_structure": "a calculated one from the Open Quantum Materials Database"}, "values": {"band_gap_eV": 0.0, "band_gap_with_spin_orbit_eV": 0.0}, "ground_state": {"method": "r²SCAN+rVV10", "program": "dft", "energy_above_hull_meV_per_atom": 8, "band_gap_eV": 0.0, "band_gap_with_spin_orbit_eV": 0.0, "magnetic_order": "none"}, "notes_on_the_results": {"notes": ["When HSE06 is made self-consistent with spin–orbit coupling, there is still no gap.", "The remaining notes are on the crystal's structure and ground state.", "The crystal lies 8 meV per atom above another structure of this formula, one from Alexandria in space group C2/m."]}, "run_times": {"this_property": ["HSE06 single point with band energies (6 atoms, 72 k-points, bands at 5 k-points): 45 s on 16 vCPUs (Intel Xeon).", "r²SCAN+SOC single point with band energies (6 atoms, 144 k-points, with a search for the band edges over many further k-points): 19 s on 16 vCPUs (Intel Xeon).", "HSE06+SOC single point (6 atoms, 72 k-points): 5.3 min on 16 vCPUs (Intel Xeon).", "r²SCAN single point, 2 runs (6 atoms): 6 s (50 k-points) and 14 s (605 k-points) on 4 vCPUs (Intel Xeon).", "r²SCAN single point with band energies (6 atoms, 243 k-points, bands at 139 k-points): 18 s on 4 vCPUs (Intel Xeon).", "Together these used 1.7 vCPU-hours."]}}